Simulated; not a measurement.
{"formula": "GeTe", "space_group": "R3m", "property": "point defect", "of": {"defect": "interstitial Co"}, "method": {"name": "DD-RSH-CAM supercell at one k-point, with the atoms relaxed from where r²SCAN+rVV10 left them after a search in PBEsol, and corrected for its size, with r²SCAN+rVV10's changes of energy in a larger supercell of 100 atoms", "program": "VASP 6.6.1, with our DFT code for the band gap and the permittivities, and pydefect 0.10.1 for the correction", "known_error": "Only four levels of V to Ni in semiconductors were checked, which were 0.5 eV from measured ones on average and up to 1.2; those tests had no larger supercell and no relaxation in the hybrid. This method failed a later check on impurities in Ge, which was that check's only host with a gap under 1 eV. It missed 3 of 7 measured levels, and we allowed at most a fifth. With each missed one put at a band edge, it was off by 30% of the gap on average, and a guess of mid-gap by 38%. That leaves out 23 more, which it hadn't settled or hadn't been run for."}, "notes": ["Charges from +3 to −3 were calculated, in a supercell of 50 atoms whose images lie 10.8 Å apart. There, at one mean-value k-point, away from Γ, VASP relaxed 33 defect structures with PBEsol, and then, with r²SCAN+rVV10, the best at each charge that the defect held. A relaxation stops, often at its first step in the second functional, once it is predicted to gain under 4 meV more in the first or 8 meV in the second, and that gain is counted. One that runs out of steps may have up to 50 meV left. The size correction (after Kumagai and Oba) uses a static permittivity of 39 to 104 by axis.", "Where Co has a partly filled d or f shell, its levels are less sure, since its starting structures and spins come from semilocal functionals, and a hybrid too can misplace such a shell.", "Only its likeliest places were calculated, so a lower one may have been missed. Only the nearest neighbours are listed, so longer bonds may be left out.", "The remaining notes are on the crystal's structure and ground state.", "A real form can lie above another if it is made at high pressure or temperature. DFT can also misrank two forms, as r²SCAN puts rutile above anatase, and hcp Co above bcc.", "Without spin–orbit coupling, a narrow gap in r²SCAN+rVV10 of a compound of Sb, Te, Hg or Tl can be too wide as well as too narrow."], "caution": "Some of these results are doubtful; see the notes after them.", "structure": {"cell": {"a": 4.172, "c": 10.81}, "sites": [["Ge", "3a", 0, 0, 0], ["Te", "3a", 0, 0, 0.4677]], "relaxed_in": "r²SCAN+rVV10", "starting_structure": "a calculated one from the Materials Project"}, "values": {"host_band_gap_eV": 0.56, "further_charges_may_be_stable": true}, "ground_state": {"method": "r²SCAN+rVV10", "program": "our DFT code", "energy_above_hull_meV_per_atom": 24, "magnetic_order": "none"}, "notes_on_the_results": {"notes": ["VASP then relaxed the perfect cell and six of the defect's structures in DD-RSH-CAM, on the same lattice but without dispersion forces. The perfect cell's atoms moved by up to 0.01 Å, which gained 0.01 eV, and the defect's structures were given the same moves beforehand. The valence-band top is the perfect cell's highest level, moved by r²SCAN's step from its k-point to the true top, and the gap of 0.6 eV is DD-RSH-CAM's by our DFT code. These values leave out spin–orbit coupling, which narrows the ground state's gap by 0.08 eV. DD-RSH-CAM's share of exact exchange falls from 100% at short range to 3% at long range, which is the inverse of the crystal's electronic permittivity, and is half way between at 0.4 Å.", "A carrier is widely spread in the hybrid. In so small a cell its exchange with itself and the size correction then make its level too deep, so that isn't settled.", "With r²SCAN+rVV10, VASP also relaxed the states that are stable or nearly so in a larger supercell, of 100 atoms whose images lie 14.0 Å apart, and corrected them likewise. That changed their energies by −0.11 eV at +2, −0.08 eV at +1, +0.01 eV at 0, +0.01 eV at −1, +0.04 eV at −2 and +0.41 eV at −3. DD-RSH-CAM wasn't run in that cell, and its energies at those charges are given the same changes.", "As the Fermi level rises through the gap, the defect's charge goes from +2 to +1, then 0. (+2/+1) isn't settled, and came out 0.45 eV above the valence-band top and 0.11 eV below the conduction-band bottom. (+1/0) isn't settled: at a charge of 0, a further electron may well be held like the one before it, but this method can't show by how much. It isn't known whether the defect can turn negative.", "Counting from the valence-band top, the study from r²SCAN+rVV10's energies, in HSE06's gap of 0.7 eV, has (+1/−1) at 0.33 eV. That puts (+1/−1) 0.39 eV below HSE06's conduction-band bottom.", "At a charge of +2, with three unpaired electrons and 91% of the atoms' spin on one Co, it has 4 Te at 2.72 to 2.78 Å and 4 Ge at 2.78 to 2.93 Å. At a charge of +1, with two unpaired electrons and 84% of the atoms' spin on one Co, it has 4 Ge at 2.71 to 2.91 Å and 4 Te at 2.71 to 2.79 Å.", "The defect's own relaxation in DD-RSH-CAM gained 0.25 eV at +2, 0.32 eV at +1, 0.81 eV at 0, 0.36 eV at −1, 0.97 eV at −2 and 0.48 eV at −3. At a charge of +1 a carrier has a wide orbital, which in so small a cell gains up to 0.05 eV too much by exchange with itself, so it may be bound that much less.", "These further numbers aren't settled. By DD-RSH-CAM's own states, at +2, +1, 0, −1, −2 and −3, (+1/0) lies 0.27 eV inside the conduction band. The energy of so spread an electron depends on the cell. At its one k-point, the perfect crystal's lowest empty level lies 0.41 eV above the conduction-band bottom, and the electron gains up to 0.05 eV by exchange with itself.", "The functionals r²SCAN+rVV10, HSE06 and DD-RSH-CAM agree that this defect can turn positive (a donor level), but not on whether it can also turn negative (an acceptor level): in r²SCAN+rVV10 it is stable at a charge of +1 and −1; in HSE06 at +1 and 0; in DD-RSH-CAM at +2, +1 and 0. A level counts here however deep it is, and needn't dope the crystal. Further charges may be stable in HSE06 and DD-RSH-CAM. No level has a value in two of them. These results aren't independent: each hybrid starts from r²SCAN+rVV10's structures and spins and tries no other charge, and r²SCAN+rVV10 takes HSE06's band edges.", "Across a series of dopants between the atoms in this crystal, r²SCAN+rVV10 and HSE06 agree on the trend of the levels that both give as values. Among 9 dopants, 19 pairs of those levels have the same charges and lie at least 5% of the gap apart in some functional, and both put 19 of these pairs in the same order. That leaves out any level that one of them doesn't settle, on which they may agree less. On whether a dopant can turn positive, negative, both or neither anywhere in the gap, they agree for 14 of the 17 whose stable charges both give. DD-RSH-CAM has too few of those levels to be compared.", "The remaining notes are on the crystal's structure and ground state.", "The crystal lies 24 meV per atom above another structure of this formula, one from Alexandria in space group R-3m, whose strongest bonds, judged by their lengths, form layers."]}, "run_times": {"this_property": ["Our DFT code, r²SCAN DFPT permittivity and Born charges with their ground state (2 atoms, 9×9×9 k-mesh, 18×18×18 k-mesh for the density and further k-points of its own for the field's response): 2.1 min on 4 vCPUs (Intel Xeon 6975P-C).", "Our DFT code, RPA@r²SCAN dielectric matrix at one q-point with its ground state (2 atoms, 2×2×2 k-mesh, 488 empty bands, 150 eV screening cutoff): 3 s on 4 vCPUs (AMD EPYC).", "Our DFT code, DD-RSH-CAM single point (2 atoms, 7×7×7 k-mesh): 14 s on 16 vCPUs (AMD EPYC).", "Our DFT code, DD-RSH-CAM's screened stand-in single point with band energies (2 atoms, 7×7×7 k-mesh, bands at 8 k-points): 44 s on 16 vCPUs (AMD EPYC).", "Our DFT code, r²SCAN single point, 2 runs (2 atoms): 4 s (9×9×9 k-mesh) and 7 s (196 k-points) on 4 vCPUs (Intel Xeon).", "Our DFT code, r²SCAN single point with band energies, 4 runs (2 atoms): from 4 s (432 k-points, bands at 45 k-points) to 12 s (432 k-points, bands at 249 k-points) on 4 vCPUs, summing to 24 s.", "Our DFT code, HSE06 single point with band energies (2 atoms, 7×7×7 k-mesh, bands at 8 k-points): 24 s on 16 vCPUs (AMD EPYC).", "Our DFT code, r²SCAN DFPT Γ-point phonons, permittivity and Born charges with their ground state (2 atoms, 9×9×9 k-mesh, 18×18×18 k-mesh for the density and further k-points of its own for the field's response): 2.0 min on 4 vCPUs (AMD EPYC).", "pydefect, finite-size charge corrections, 50 runs: 2 to 4 s each on 4 vCPUs, summing to 1.8 min.", "Its runs, timed or not, include those on the perfect crystal, and the semilocal search for the defect's structures."]}}